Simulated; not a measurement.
{"series": "on α-cristobalite SiO₂(101) with 4.9 single silanols per nm²: first AlEt₃ monomer binds at O–H and loses Et as C₂H₆; and in this step HY replaces the grafted group's Et with Y, releasing C₂H₆", "what_changes": "the molecule HY", "about": "These values are gathered from the members' own records, and the series may have further members that aren't given here. A pair of members is compared in the methods that have both. The methods disagree on it if two put it in opposite orders, each by more than any stated margin, and it's otherwise too close to tell if one is within that margin. Signs are counted likewise. A percentage is null where the mean size is within the margin. Agreement between methods doesn't show that they're right.", "quantities": [{"quantity": "the barrier from the lowest earlier minimum on the surface to the saddle, in eV", "methods_and_checks": ["Plane-wave PAW DFT on slabs in VASP 6.6.1, with no zero-point terms. A learned potential proposed the structures, r²SCAN+rVV10 converged them, and any other method is a single point on those. This sort of step missed our check against measurements. Against 4 measured apparent activation energies, of silanes with silica's OH and of water with Al–CH₃, with zero-point terms added, r²SCAN+rVV10 was off by 0.27 eV on average (31% of their mean size), and too low in 2. On the same structures the error was 0.26 eV (30%) in HSE06-D3(BJ), 0.28 eV (33%) in rev-vdW-DF2, 0.48 eV (56%) in RPBE. Of 5 differences over 0.3 eV between those cases, r²SCAN+rVV10 had the right sign in 3, and was off by 0.45 eV (55%) on average. One reference was measured in supercritical CO₂, and one is our slope through two measured rates. No barrier of a metal precursor, or on a nitride, was checked. As a rough test of energies, one molecule's ligand exchanges in r²SCAN+rVV10 released this share of a whole cycle's measured heat, which includes the film's condensation: 72% for Al₂O₃. These checks, and any counts of repeated searches, are from calculations in our DFT code, another code. On our DFT code's structures for 81 cases, VASP's barriers and energies differed from that code's by a mean 0.016 eV in r²SCAN+rVV10 (1.4% of their mean size), by 0.009 eV or less in HSE06-D3(BJ) and RPBE (under 1%), and by 0.031 eV in rev-vdW-DF2 (3%). In the 38 quickest of 64 cases that were repeated whole, r²SCAN+rVV10's values differed by a median 0.013 eV (1%). But three of those searches ended with another path or site, and had values up to fourfold, or 1.5 eV, apart. RPBE has no dispersion term, so can put a state that dispersion binds, as it does a large adsorbed molecule, far too high. The methods' agreement is therefore also counted without it. A value “on a cluster” is a hybrid's on the slab, corrected to the named method on a cluster that is cut from it, and so isn't independent of that hybrid's."], "members": [{"member": "H₂", "note": "Its own record lists a doubt.", "r²SCAN+rVV10": 1.56, "CCSD(T) on a cluster": 1.84, "HSE06-D3(BJ)": 1.58, "rev-vdW-DF2": 1.58, "RPBE": 1.4, "ωB97M-V on a cluster": 1.79}, {"member": "H₂O₂", "note": "Its own record lists a doubt.", "r²SCAN+rVV10": 0.67, "CCSD(T) on a cluster": 0.98, "HSE06-D3(BJ)": 0.83, "rev-vdW-DF2": 0.65, "RPBE": 0.82, "ωB97M-V on a cluster": 0.97}, {"member": "N₂H₄", "r²SCAN+rVV10": 0.74, "CCSD(T) on a cluster": 1.04, "HSE06-D3(BJ)": 0.9, "rev-vdW-DF2": 0.72, "RPBE": 0.94, "ωB97M-V on a cluster": 1.0}], "agreement": {"margin": 0.03, "all methods but CCSD(T) on a cluster and RPBE and ωB97M-V on a cluster": {"on_each_member's_sign": {"agree": 3, "disagree": 0}, "on_each_pair's_order": {"agree": 3, "disagree": 0}}, "all methods": {"on_each_member's_sign": {"agree": 3, "disagree": 0}, "on_each_pair's_order": {"agree": 2, "disagree": 0, "too_close_to_tell": 1}}, "HSE06-D3(BJ) against r²SCAN+rVV10": {"on_each_member's_sign": {"agree": 3, "disagree": 0}, "on_each_pair's_order": {"agree": 3, "disagree": 0}, "mean_difference": 0.113, "mean_absolute_difference_as_percent_of_the_mean_size": 11.4, "mean_absolute_difference_in_changes_between_members_as_percent_of_their_mean_size": 15.7}, "rev-vdW-DF2 against r²SCAN+rVV10": {"on_each_member's_sign": {"agree": 3, "disagree": 0}, "on_each_pair's_order": {"agree": 3, "disagree": 0}, "mean_difference": -0.00667, "mean_absolute_difference_as_percent_of_the_mean_size": 2.0, "mean_absolute_difference_in_changes_between_members_as_percent_of_their_mean_size": 4.5}, "CCSD(T) on a cluster against r²SCAN+rVV10": {"on_each_member's_sign": {"agree": 3, "disagree": 0}, "on_each_pair's_order": {"agree": 3, "disagree": 0}, "mean_difference": 0.297, "mean_absolute_difference_as_percent_of_the_mean_size": 30.0, "mean_absolute_difference_in_changes_between_members_as_percent_of_their_mean_size": 3.4}, "RPBE against r²SCAN+rVV10": {"on_each_member's_sign": {"agree": 3, "disagree": 0}, "on_each_pair's_order": {"agree": 3, "disagree": 0}, "mean_difference": 0.0633, "mean_absolute_difference_as_percent_of_the_mean_size": 17.2, "mean_absolute_difference_in_changes_between_members_as_percent_of_their_mean_size": 40.4}, "ωB97M-V on a cluster against r²SCAN+rVV10": {"on_each_member's_sign": {"agree": 3, "disagree": 0}, "on_each_pair's_order": {"agree": 2, "disagree": 0, "too_close_to_tell": 1}, "mean_difference": 0.263, "mean_absolute_difference_as_percent_of_the_mean_size": 26.6, "mean_absolute_difference_in_changes_between_members_as_percent_of_their_mean_size": 7.9}}}, {"quantity": "the largest rise on the whole way from the reactants to the products, any desorption included, in eV", "methods_and_checks": ["Plane-wave PAW DFT on slabs in VASP 6.6.1, with no zero-point terms. A learned potential proposed the structures, r²SCAN+rVV10 converged them, and any other method is a single point on those. This sort of step missed our check against measurements. Against 4 measured apparent activation energies, of silanes with silica's OH and of water with Al–CH₃, with zero-point terms added, r²SCAN+rVV10 was off by 0.27 eV on average (31% of their mean size), and too low in 2. On the same structures the error was 0.26 eV (30%) in HSE06-D3(BJ), 0.28 eV (33%) in rev-vdW-DF2, 0.48 eV (56%) in RPBE. Of 5 differences over 0.3 eV between those cases, r²SCAN+rVV10 had the right sign in 3, and was off by 0.45 eV (55%) on average. One reference was measured in supercritical CO₂, and one is our slope through two measured rates. No barrier of a metal precursor, or on a nitride, was checked. As a rough test of energies, one molecule's ligand exchanges in r²SCAN+rVV10 released this share of a whole cycle's measured heat, which includes the film's condensation: 72% for Al₂O₃. These checks, and any counts of repeated searches, are from calculations in our DFT code, another code. On our DFT code's structures for 81 cases, VASP's barriers and energies differed from that code's by a mean 0.016 eV in r²SCAN+rVV10 (1.4% of their mean size), by 0.009 eV or less in HSE06-D3(BJ) and RPBE (under 1%), and by 0.031 eV in rev-vdW-DF2 (3%). In the 38 quickest of 64 cases that were repeated whole, r²SCAN+rVV10's values differed by a median 0.013 eV (1%). But three of those searches ended with another path or site, and had values up to fourfold, or 1.5 eV, apart. RPBE has no dispersion term, so can put a state that dispersion binds, as it does a large adsorbed molecule, far too high. The methods' agreement is therefore also counted without it. A value “on a cluster” is a hybrid's on the slab, corrected to the named method on a cluster that is cut from it, and so isn't independent of that hybrid's."], "members": [{"member": "H₂", "note": "Its own record lists a doubt.", "r²SCAN+rVV10": 1.56, "CCSD(T) on a cluster": 1.84, "HSE06-D3(BJ)": 1.58, "rev-vdW-DF2": 1.58, "RPBE": 1.43, "ωB97M-V on a cluster": 1.79}, {"member": "H₂O₂", "note": "Its own record lists a doubt.", "r²SCAN+rVV10": 0.67, "CCSD(T) on a cluster": 0.98, "HSE06-D3(BJ)": 0.83, "rev-vdW-DF2": 0.65, "RPBE": 0.82, "ωB97M-V on a cluster": 0.97}, {"member": "N₂H₄", "r²SCAN+rVV10": 0.74, "CCSD(T) on a cluster": 1.04, "HSE06-D3(BJ)": 0.9, "rev-vdW-DF2": 0.72, "RPBE": 0.94, "ωB97M-V on a cluster": 1.0}], "agreement": {"margin": 0.03, "all methods but CCSD(T) on a cluster and RPBE and ωB97M-V on a cluster": {"on_each_member's_sign": {"agree": 3, "disagree": 0}, "on_each_pair's_order": {"agree": 3, "disagree": 0}}, "all methods": {"on_each_member's_sign": {"agree": 3, "disagree": 0}, "on_each_pair's_order": {"agree": 2, "disagree": 0, "too_close_to_tell": 1}}, "HSE06-D3(BJ) against r²SCAN+rVV10": {"on_each_member's_sign": {"agree": 3, "disagree": 0}, "on_each_pair's_order": {"agree": 3, "disagree": 0}, "mean_difference": 0.113, "mean_absolute_difference_as_percent_of_the_mean_size": 11.4, "mean_absolute_difference_in_changes_between_members_as_percent_of_their_mean_size": 15.7}, "rev-vdW-DF2 against r²SCAN+rVV10": {"on_each_member's_sign": {"agree": 3, "disagree": 0}, "on_each_pair's_order": {"agree": 3, "disagree": 0}, "mean_difference": -0.00667, "mean_absolute_difference_as_percent_of_the_mean_size": 2.0, "mean_absolute_difference_in_changes_between_members_as_percent_of_their_mean_size": 4.5}, "CCSD(T) on a cluster against r²SCAN+rVV10": {"on_each_member's_sign": {"agree": 3, "disagree": 0}, "on_each_pair's_order": {"agree": 3, "disagree": 0}, "mean_difference": 0.297, "mean_absolute_difference_as_percent_of_the_mean_size": 30.0, "mean_absolute_difference_in_changes_between_members_as_percent_of_their_mean_size": 3.4}, "RPBE against r²SCAN+rVV10": {"on_each_member's_sign": {"agree": 3, "disagree": 0}, "on_each_pair's_order": {"agree": 3, "disagree": 0}, "mean_difference": 0.0733, "mean_absolute_difference_as_percent_of_the_mean_size": 16.2, "mean_absolute_difference_in_changes_between_members_as_percent_of_their_mean_size": 37.1}, "ωB97M-V on a cluster against r²SCAN+rVV10": {"on_each_member's_sign": {"agree": 3, "disagree": 0}, "on_each_pair's_order": {"agree": 2, "disagree": 0, "too_close_to_tell": 1}, "mean_difference": 0.263, "mean_absolute_difference_as_percent_of_the_mean_size": 26.6, "mean_absolute_difference_in_changes_between_members_as_percent_of_their_mean_size": 7.9}}}, {"quantity": "the saddle's energy from the gas, in eV", "methods_and_checks": ["Plane-wave PAW DFT on slabs in VASP 6.6.1, with no zero-point terms. A learned potential proposed the structures, r²SCAN+rVV10 converged them, and any other method is a single point on those. This sort of step missed our check against measurements. Against 4 measured apparent activation energies, of silanes with silica's OH and of water with Al–CH₃, with zero-point terms added, r²SCAN+rVV10 was off by 0.27 eV on average (31% of their mean size), and too low in 2. On the same structures the error was 0.26 eV (30%) in HSE06-D3(BJ), 0.28 eV (33%) in rev-vdW-DF2, 0.48 eV (56%) in RPBE. Of 5 differences over 0.3 eV between those cases, r²SCAN+rVV10 had the right sign in 3, and was off by 0.45 eV (55%) on average. One reference was measured in supercritical CO₂, and one is our slope through two measured rates. No barrier of a metal precursor, or on a nitride, was checked. As a rough test of energies, one molecule's ligand exchanges in r²SCAN+rVV10 released this share of a whole cycle's measured heat, which includes the film's condensation: 72% for Al₂O₃. These checks, and any counts of repeated searches, are from calculations in our DFT code, another code. On our DFT code's structures for 81 cases, VASP's barriers and energies differed from that code's by a mean 0.016 eV in r²SCAN+rVV10 (1.4% of their mean size), by 0.009 eV or less in HSE06-D3(BJ) and RPBE (under 1%), and by 0.031 eV in rev-vdW-DF2 (3%). In the 38 quickest of 64 cases that were repeated whole, r²SCAN+rVV10's values differed by a median 0.013 eV (1%). But three of those searches ended with another path or site, and had values up to fourfold, or 1.5 eV, apart. RPBE has no dispersion term, so can put a state that dispersion binds, as it does a large adsorbed molecule, far too high. The methods' agreement is therefore also counted without it. A value “on a cluster” is a hybrid's on the slab, corrected to the named method on a cluster that is cut from it, and so isn't independent of that hybrid's."], "members": [{"member": "H₂", "note": "Its own record lists a doubt.", "r²SCAN+rVV10": 1.49, "CCSD(T) on a cluster": 1.76, "HSE06-D3(BJ)": 1.49, "rev-vdW-DF2": 1.51, "RPBE": 1.43, "ωB97M-V on a cluster": 1.71}, {"member": "H₂O₂", "note": "Its own record lists a doubt.", "r²SCAN+rVV10": -0.27, "CCSD(T) on a cluster": 0.13, "HSE06-D3(BJ)": -0.06, "rev-vdW-DF2": -0.21, "RPBE": 0.33, "ωB97M-V on a cluster": 0.11}, {"member": "N₂H₄", "r²SCAN+rVV10": -0.46, "CCSD(T) on a cluster": -0.16, "HSE06-D3(BJ)": -0.32, "rev-vdW-DF2": -0.4, "RPBE": 0.16, "ωB97M-V on a cluster": -0.16}], "agreement": {"margin": 0.03, "all methods but CCSD(T) on a cluster and RPBE and ωB97M-V on a cluster": {"on_each_member's_sign": {"agree": 3, "disagree": 0}, "on_each_pair's_order": {"agree": 3, "disagree": 0}}, "all methods": {"on_each_member's_sign": {"agree": 1, "disagree": 2}, "on_each_pair's_order": {"agree": 3, "disagree": 0}}, "HSE06-D3(BJ) against r²SCAN+rVV10": {"on_each_member's_sign": {"agree": 3, "disagree": 0}, "on_each_pair's_order": {"agree": 3, "disagree": 0}, "mean_difference": 0.117, "mean_absolute_difference_as_percent_of_the_mean_size": 15.8, "mean_absolute_difference_in_changes_between_members_as_percent_of_their_mean_size": 10.8}, "rev-vdW-DF2 against r²SCAN+rVV10": {"on_each_member's_sign": {"agree": 3, "disagree": 0}, "on_each_pair's_order": {"agree": 3, "disagree": 0}, "mean_difference": 0.0467, "mean_absolute_difference_as_percent_of_the_mean_size": 6.3, "mean_absolute_difference_in_changes_between_members_as_percent_of_their_mean_size": 2.1}, "CCSD(T) on a cluster against r²SCAN+rVV10": {"on_each_member's_sign": {"agree": 2, "disagree": 1}, "on_each_pair's_order": {"agree": 3, "disagree": 0}, "mean_difference": 0.323, "mean_absolute_difference_as_percent_of_the_mean_size": 43.7, "mean_absolute_difference_in_changes_between_members_as_percent_of_their_mean_size": 6.7}, "RPBE against r²SCAN+rVV10": {"on_each_member's_sign": {"agree": 1, "disagree": 2}, "on_each_pair's_order": {"agree": 3, "disagree": 0}, "mean_difference": 0.387, "mean_absolute_difference_as_percent_of_the_mean_size": 57.7, "mean_absolute_difference_in_changes_between_members_as_percent_of_their_mean_size": 34.9}, "ωB97M-V on a cluster against r²SCAN+rVV10": {"on_each_member's_sign": {"agree": 2, "disagree": 1}, "on_each_pair's_order": {"agree": 3, "disagree": 0}, "mean_difference": 0.3, "mean_absolute_difference_as_percent_of_the_mean_size": 40.5, "mean_absolute_difference_in_changes_between_members_as_percent_of_their_mean_size": 8.2}}}, {"quantity": "the adsorption energy, in eV", "methods_and_checks": ["Plane-wave PAW DFT on slabs in VASP 6.6.1, with no zero-point terms. A learned potential proposed the structures, r²SCAN+rVV10 converged them, and any other method is a single point on those. This sort of step missed our check against measurements. Against 4 measured apparent activation energies, of silanes with silica's OH and of water with Al–CH₃, with zero-point terms added, r²SCAN+rVV10 was off by 0.27 eV on average (31% of their mean size), and too low in 2. On the same structures the error was 0.26 eV (30%) in HSE06-D3(BJ), 0.28 eV (33%) in rev-vdW-DF2, 0.48 eV (56%) in RPBE. Of 5 differences over 0.3 eV between those cases, r²SCAN+rVV10 had the right sign in 3, and was off by 0.45 eV (55%) on average. One reference was measured in supercritical CO₂, and one is our slope through two measured rates. No barrier of a metal precursor, or on a nitride, was checked. As a rough test of energies, one molecule's ligand exchanges in r²SCAN+rVV10 released this share of a whole cycle's measured heat, which includes the film's condensation: 72% for Al₂O₃. These checks, and any counts of repeated searches, are from calculations in our DFT code, another code. On our DFT code's structures for 81 cases, VASP's barriers and energies differed from that code's by a mean 0.016 eV in r²SCAN+rVV10 (1.4% of their mean size), by 0.009 eV or less in HSE06-D3(BJ) and RPBE (under 1%), and by 0.031 eV in rev-vdW-DF2 (3%). In the 38 quickest of 64 cases that were repeated whole, r²SCAN+rVV10's values differed by a median 0.013 eV (1%). But three of those searches ended with another path or site, and had values up to fourfold, or 1.5 eV, apart. RPBE has no dispersion term, so can put a state that dispersion binds, as it does a large adsorbed molecule, far too high. The methods' agreement is therefore also counted without it. A value “on a cluster” is a hybrid's on the slab, corrected to the named method on a cluster that is cut from it, and so isn't independent of that hybrid's."], "members": [{"member": "H₂", "note": "Its own record lists a doubt.", "r²SCAN+rVV10": -0.08, "CCSD(T) on a cluster": -0.08, "HSE06-D3(BJ)": -0.09, "rev-vdW-DF2": -0.08, "RPBE": 0.04, "ωB97M-V on a cluster": -0.08}, {"member": "H₂O₂", "note": "Its own record lists a doubt. In its adsorbed state a bond of the surface's own has already changed.", "r²SCAN+rVV10": -0.94, "CCSD(T) on a cluster": -0.85, "HSE06-D3(BJ)": -0.89, "rev-vdW-DF2": -0.87, "RPBE": -0.49, "ωB97M-V on a cluster": -0.86}, {"member": "N₂H₄", "note": "In its adsorbed state a bond of the surface's own has already changed.", "r²SCAN+rVV10": -1.2, "CCSD(T) on a cluster": -1.19, "HSE06-D3(BJ)": -1.22, "rev-vdW-DF2": -1.12, "RPBE": -0.79, "ωB97M-V on a cluster": -1.16}], "agreement": {"margin": 0.03, "all methods but CCSD(T) on a cluster and RPBE and ωB97M-V on a cluster": {"on_each_member's_sign": {"agree": 3, "disagree": 0}, "on_each_pair's_order": {"agree": 3, "disagree": 0}}, "all methods": {"on_each_member's_sign": {"agree": 2, "disagree": 1}, "on_each_pair's_order": {"agree": 3, "disagree": 0}}, "HSE06-D3(BJ) against r²SCAN+rVV10": {"on_each_member's_sign": {"agree": 3, "disagree": 0}, "on_each_pair's_order": {"agree": 3, "disagree": 0}, "mean_difference": 0.00667, "mean_absolute_difference_as_percent_of_the_mean_size": 3.6, "mean_absolute_difference_in_changes_between_members_as_percent_of_their_mean_size": 6.2}, "rev-vdW-DF2 against r²SCAN+rVV10": {"on_each_member's_sign": {"agree": 3, "disagree": 0}, "on_each_pair's_order": {"agree": 3, "disagree": 0}, "mean_difference": 0.05, "mean_absolute_difference_as_percent_of_the_mean_size": 6.8, "mean_absolute_difference_in_changes_between_members_as_percent_of_their_mean_size": 7.1}, "CCSD(T) on a cluster against r²SCAN+rVV10": {"on_each_member's_sign": {"agree": 3, "disagree": 0}, "on_each_pair's_order": {"agree": 3, "disagree": 0}, "mean_difference": 0.0333, "mean_absolute_difference_as_percent_of_the_mean_size": 4.5, "mean_absolute_difference_in_changes_between_members_as_percent_of_their_mean_size": 8.0}, "RPBE against r²SCAN+rVV10": {"on_each_member's_sign": {"agree": 2, "disagree": 1}, "on_each_pair's_order": {"agree": 3, "disagree": 0}, "mean_difference": 0.327, "mean_absolute_difference_as_percent_of_the_mean_size": 44.1, "mean_absolute_difference_in_changes_between_members_as_percent_of_their_mean_size": 29.5}, "ωB97M-V on a cluster against r²SCAN+rVV10": {"on_each_member's_sign": {"agree": 3, "disagree": 0}, "on_each_pair's_order": {"agree": 3, "disagree": 0}, "mean_difference": 0.04, "mean_absolute_difference_as_percent_of_the_mean_size": 5.4, "mean_absolute_difference_in_changes_between_members_as_percent_of_their_mean_size": 7.1}}}, {"quantity": "the reaction energy, in eV", "methods_and_checks": ["Plane-wave PAW DFT on slabs in VASP 6.6.1, with no zero-point terms. A learned potential proposed the structures, r²SCAN+rVV10 converged them, and any other method is a single point on those. This sort of step missed our check against measurements. Against 4 measured apparent activation energies, of silanes with silica's OH and of water with Al–CH₃, with zero-point terms added, r²SCAN+rVV10 was off by 0.27 eV on average (31% of their mean size), and too low in 2. On the same structures the error was 0.26 eV (30%) in HSE06-D3(BJ), 0.28 eV (33%) in rev-vdW-DF2, 0.48 eV (56%) in RPBE. Of 5 differences over 0.3 eV between those cases, r²SCAN+rVV10 had the right sign in 3, and was off by 0.45 eV (55%) on average. One reference was measured in supercritical CO₂, and one is our slope through two measured rates. No barrier of a metal precursor, or on a nitride, was checked. As a rough test of energies, one molecule's ligand exchanges in r²SCAN+rVV10 released this share of a whole cycle's measured heat, which includes the film's condensation: 72% for Al₂O₃. These checks, and any counts of repeated searches, are from calculations in our DFT code, another code. On our DFT code's structures for 81 cases, VASP's barriers and energies differed from that code's by a mean 0.016 eV in r²SCAN+rVV10 (1.4% of their mean size), by 0.009 eV or less in HSE06-D3(BJ) and RPBE (under 1%), and by 0.031 eV in rev-vdW-DF2 (3%). In the 38 quickest of 64 cases that were repeated whole, r²SCAN+rVV10's values differed by a median 0.013 eV (1%). But three of those searches ended with another path or site, and had values up to fourfold, or 1.5 eV, apart. RPBE has no dispersion term, so can put a state that dispersion binds, as it does a large adsorbed molecule, far too high. The methods' agreement is therefore also counted without it. A value “on a cluster” is a hybrid's on the slab, corrected to the named method on a cluster that is cut from it, and so isn't independent of that hybrid's."], "members": [{"member": "H₂", "note": "Its own record lists a doubt.", "r²SCAN+rVV10": -0.39, "HSE06-D3(BJ)": -0.45, "rev-vdW-DF2": -0.39, "RPBE": -0.74}, {"member": "H₂O₂", "note": "Its own record lists a doubt.", "r²SCAN+rVV10": -1.94, "HSE06-D3(BJ)": -1.75, "rev-vdW-DF2": -1.82, "RPBE": -1.86}, {"member": "N₂H₄", "r²SCAN+rVV10": -1.61, "HSE06-D3(BJ)": -1.48, "rev-vdW-DF2": -1.57, "RPBE": -1.25}], "agreement": {"margin": 0.03, "all methods but RPBE": {"on_each_member's_sign": {"agree": 3, "disagree": 0}, "on_each_pair's_order": {"agree": 3, "disagree": 0}}, "all methods": {"on_each_member's_sign": {"agree": 3, "disagree": 0}, "on_each_pair's_order": {"agree": 3, "disagree": 0}}, "HSE06-D3(BJ) against r²SCAN+rVV10": {"on_each_member's_sign": {"agree": 3, "disagree": 0}, "on_each_pair's_order": {"agree": 3, "disagree": 0}, "mean_difference": 0.0867, "mean_absolute_difference_as_percent_of_the_mean_size": 9.6, "mean_absolute_difference_in_changes_between_members_as_percent_of_their_mean_size": 16.1}, "rev-vdW-DF2 against r²SCAN+rVV10": {"on_each_member's_sign": {"agree": 3, "disagree": 0}, "on_each_pair's_order": {"agree": 3, "disagree": 0}, "mean_difference": 0.0533, "mean_absolute_difference_as_percent_of_the_mean_size": 4.1, "mean_absolute_difference_in_changes_between_members_as_percent_of_their_mean_size": 7.7}, "RPBE against r²SCAN+rVV10": {"on_each_member's_sign": {"agree": 3, "disagree": 0}, "on_each_pair's_order": {"agree": 3, "disagree": 0}, "mean_difference": 0.03, "mean_absolute_difference_as_percent_of_the_mean_size": 20.1, "mean_absolute_difference_in_changes_between_members_as_percent_of_their_mean_size": 45.8}}}]}